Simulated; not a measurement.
{"material": "amorphous Sn₆₂In₃₈ oxide", "family": "amorphous oxide semiconductors", "design": {"base": "In", "second": "Sn", "second_percent": 62, "third": null, "third_percent": 0, "fourth": null, "fourth_percent": 0}, "nominal_atomic_percent": {"In": 13.52, "O": 64.41, "Sn": 22.06}, "method": "One cell of this glass, which learned potentials quenched from the melt and DFT then relaxed. One cell's values scatter about the glass's. Springs kept the hot anions from pairing. So fast a quench leaves more disorder than a real glass has, and the composition may really crystallise or unmix. VASP then calculated the cells in r²SCAN+rVV10 at one k-point, without spin. A cell counts as relaxed if no force is over 0.15 eV/Å. A learned potential proposes how the ions follow a strain or a field, and directions in which it slides are pinned. That can leave one cell's modulus a fifth too high. The moduli are Voigt's averages, an upper bound. Neighbours are counted within 1.32 times the cation's usual distance to its three nearest anions, and their means are over the cations. The mean bond length averages each kind of bond's median. The formation energy is from the elements' crystals and molecules, whose runs had their own cutoff and k-meshes, with no correction. The electrons' responses are plain r²SCAN's. ε∞ is from our DFT code, by perturbation theory on a 3×3×3 mesh, with the cells as VASP had relaxed them. The ions' part of κ is VASP's, with Born charges from a finite field at one k-point. The spectrum is VASP's, of independent electrons on a 3×3×3 mesh, with the empty bands raised by HSE06's shift. Tauc's line is fitted where α is 30,000 to 200,000 per cm, and no gap is given where it ends well below the cells' lowest transitions. The index is at 633 nm, from our DFT code's ε∞, with that spectrum's dispersion.", "check_against_measurements": {"summary": "Against measurements on dense films and bulk glasses of oxides and oxynitrides, this method's mean error, and its root-mean-square error in a change, were: density 1% low and 5% (45 cases); Young's modulus 18% low and 21% (29 cases); index 1% high and 3% (34 cases); dielectric constant κ 3% low and 37% (76 cases); Tauc gap 13% low and 23% (31 cases, and 1 with no value). Over amorphous materials of all sorts, they were 1% high and 2% for 50 bond lengths, and 1% high and 13% for 53 coordination numbers. No formation energy or thermal conductivity was compared. Those cases had ε∞ from VASP's finite field at one k-point, so the index and κ with our DFT code's ε∞ haven't been compared with measurements.", "properties": {"density": {"bar": "met", "least_change_taken_as_resolved": "12%"}, "Young's modulus": {"bar": "missed, with an error in a change of 21% (23% among films), against a bar of 11% and 64% for predicting no change", "least_change_taken_as_resolved": "26%"}, "refractive index": {"bar": "missed, with an error in a change of 4.1% among films, against a bar of 3.5% and 19% for predicting no change", "least_change_taken_as_resolved": "7%"}, "dielectric constant κ": {"bar": "missed, with an error in a change of 37% (45% among films), against a bar of 15% and 90% for predicting no change", "least_change_taken_as_resolved": "57%"}, "mean bond length": {"bar": "missed, with an error in a change of 2.7% among films, against a bar of 2% and 22% for predicting no change", "least_change_taken_as_resolved": "4%"}, "mean coordination number": {"bar": "missed, with an error in a change of 13% (15% among films), against a bar of 10% and 69% for predicting no change", "least_change_taken_as_resolved": "17%"}}}, "atoms_in_the_cell": {"In": 14, "O": 67, "Sn": 23}, "density_g_per_cm3": 6.606, "youngs_modulus_gpa": 95.632, "mean_coordination": 5.838, "mean_bond_length_angstrom": 2.105, "formation_energy_ev_per_atom": -1.758, "static_dielectric_constant": 14.832, "refractive_index": 2.137, "tauc_gap_ev": 2.289, "bulk_modulus_gpa": 105.747, "shear_modulus_gpa": 35.438, "electronic_dielectric_constant": 4.312, "hse06_gap_between_levels_at_gamma_ev": 2.143, "failures": [], "structure_from_the_learned_potential": {"cubic_cell_side_angstrom": 11.087, "positions_angstrom": {"In": [[0.284, 10.074, 4.621], [0.936, 10.693, 10.029], [0.038, 4.375, 6.798], [6.047, 3.122, 11.067], [3.545, 8.923, 10.327], [3.695, 0.507, 1.001], [6.367, 4.593, 7.035], [10.672, 7.846, 11.017], [7.171, 4.388, 2.662], [5.016, 6.457, 4.1], [3.321, 5.295, 10.088], [7.072, 7.925, 9.497], [1.277, 2.58, 3.357], [0.692, 1.063, 7.167]], "O": [[5.514, 8.509, 10.787], [1.592, 8.74, 3.783], [2.825, 6.426, 3.666], [8.021, 2.002, 4.003], [6.872, 6.685, 2.548], [0.3, 6.39, 8.292], [5.014, 4.946, 0.146], [4.657, 7.868, 2.519], [2.776, 3.488, 4.467], [7.148, 1.59, 10.041], [3.105, 6.779, 8.626], [5.106, 10.384, 5.962], [9.849, 9.735, 3.047], [0.16, 8.16, 6.2], [7.967, 9.183, 0.66], [5.574, 7.841, 5.554], [1.706, 5.491, 6.202], [3.94, 3.875, 8.354], [0.645, 3.937, 1.917], [3.029, 11.073, 10.152], [9.389, 5.664, 6.616], [9.123, 4.802, 3.154], [10.639, 9.956, 0.249], [1.977, 3.726, 10.225], [8.357, 7.923, 4.48], [1.389, 8.487, 9.998], [10.191, 0.125, 6.055], [4.497, 5.604, 6.171], [5.757, 0.05, 1.22], [10.258, 9.145, 8.504], [10.961, 0.961, 3.512], [7.492, 4.243, 8.923], [1.127, 1.482, 9.143], [5.4, 1.13, 4.219], [10.469, 5.292, 0.172], [5.127, 4.667, 3.106], [3.965, 1.07, 7.557], [0.97, 7.062, 1.442], [9.096, 6.994, 9.499], [9.482, 7.189, 1.581], [3.084, 1.789, 2.501], [7.17, 6.463, 10.962], [2.796, 9.659, 1.2], [1.638, 2.981, 7.162], [0.294, 1.438, 0.692], [10.862, 6.311, 4.15], [7.85, 3.925, 0.718], [4.94, 3.098, 5.766], [4.283, 9.138, 8.258], [1.6, 10.097, 7.954], [9.566, 0.756, 8.777], [6.976, 2.45, 7.198], [7.368, 9.985, 9.168], [9.73, 2.719, 6.974], [6.048, 2.546, 2.142], [9.839, 3.485, 9.697], [6.174, 6.572, 8.116], [7.088, 5.122, 5.07], [1.895, 0.133, 5.609], [2.796, 8.168, 6.349], [3.43, 6.982, 0.364], [8.121, 8.531, 7.024], [4.269, 2.147, 10.746], [7.527, 11.034, 6.286], [8.359, 0.745, 1.409], [10.998, 3.288, 4.84], [7.059, 9.927, 3.505]], "Sn": [[1.484, 7.081, 4.975], [9.616, 1.888, 5.067], [8.843, 6.002, 4.727], [3.181, 4.056, 6.385], [8.594, 5.16, 10.415], [9.767, 7.387, 7.598], [8.221, 8.441, 2.489], [3.077, 2.134, 9.157], [2.65, 7.898, 2.168], [8.828, 10.352, 7.754], [6.858, 0.78, 2.846], [3.297, 10.31, 6.838], [5.488, 6.837, 0.931], [0.235, 3.33, 11.062], [4.543, 7.343, 7.281], [6.902, 9.273, 5.424], [4.472, 2.843, 3.593], [5.697, 1.231, 6.285], [8.45, 2.424, 8.635], [7.243, 10.865, 10.97], [10.237, 0.133, 1.741], [10.758, 5.707, 2.197], [1.488, 7.99, 8.032]]}}, "structure_relaxed_by_dft": {"cubic_cell_side_angstrom": 11.079, "positions_angstrom": {"In": [[0.274, 10.063, 4.595], [0.869, 10.665, 9.931], [0.023, 4.367, 6.863], [6.033, 3.132, 11.055], [3.535, 8.941, 10.332], [3.667, 0.515, 0.997], [6.372, 4.577, 7.037], [10.674, 7.843, 11.017], [7.181, 4.36, 2.675], [5.011, 6.456, 4.101], [3.317, 5.273, 10.092], [7.07, 7.939, 9.489], [1.264, 2.589, 3.369], [0.798, 1.041, 7.077]], "O": [[5.508, 8.521, 10.781], [1.586, 8.725, 3.78], [2.825, 6.409, 3.66], [8.007, 2.013, 3.978], [6.873, 6.687, 2.55], [0.3, 6.375, 8.318], [4.995, 4.938, 0.18], [4.652, 7.865, 2.522], [2.767, 3.499, 4.473], [7.124, 1.598, 10.047], [3.118, 6.716, 8.589], [5.146, 10.356, 5.971], [9.834, 9.731, 3.038], [0.171, 8.148, 6.218], [7.971, 9.177, 0.635], [5.6, 7.827, 5.552], [1.691, 5.488, 6.216], [3.935, 3.852, 8.358], [0.65, 3.944, 1.923], [2.981, 11.069, 10.135], [9.388, 5.684, 6.635], [9.13, 4.789, 3.161], [10.668, 9.943, 0.274], [1.957, 3.711, 10.211], [8.356, 7.91, 4.483], [1.398, 8.474, 9.972], [10.217, 0.151, 6.058], [4.51, 5.593, 6.165], [5.733, 0.035, 1.214], [10.257, 9.184, 8.528], [10.945, 0.967, 3.497], [7.458, 4.243, 8.938], [1.107, 1.463, 9.072], [5.382, 1.124, 4.219], [10.448, 5.297, 0.179], [5.137, 4.662, 3.123], [3.946, 1.044, 7.541], [0.974, 7.053, 1.439], [9.09, 7.009, 9.497], [9.472, 7.184, 1.582], [3.066, 1.818, 2.487], [7.15, 6.466, 10.947], [2.796, 9.659, 1.219], [1.64, 2.983, 7.151], [0.246, 1.466, 0.665], [10.857, 6.318, 4.153], [7.857, 3.922, 0.722], [4.929, 3.087, 5.768], [4.273, 9.104, 8.253], [1.611, 10.055, 7.89], [9.526, 0.759, 8.838], [6.938, 2.427, 7.231], [7.337, 9.998, 9.138], [9.641, 2.758, 6.968], [6.028, 2.539, 2.134], [9.85, 3.519, 9.649], [6.195, 6.564, 8.11], [7.119, 5.075, 5.089], [1.951, 0.102, 5.532], [2.825, 8.134, 6.319], [3.422, 6.986, 0.349], [8.133, 8.542, 7.029], [4.256, 2.143, 10.742], [7.567, 11.047, 6.239], [8.339, 0.736, 1.404], [10.985, 3.28, 4.873], [7.05, 9.918, 3.498]], "Sn": [[1.487, 7.065, 4.973], [9.579, 1.903, 5.084], [8.852, 5.991, 4.74], [3.178, 4.063, 6.391], [8.575, 5.173, 10.408], [9.78, 7.411, 7.609], [8.209, 8.432, 2.478], [3.062, 2.107, 9.156], [2.648, 7.894, 2.169], [8.826, 10.375, 7.751], [6.832, 0.774, 2.837], [3.321, 10.26, 6.802], [5.48, 6.839, 0.932], [0.216, 3.354, 11.057], [4.566, 7.32, 7.273], [6.934, 9.258, 5.416], [4.457, 2.846, 3.592], [5.681, 1.227, 6.282], [8.432, 2.432, 8.65], [7.22, 10.859, 10.954], [10.222, 0.146, 1.728], [10.749, 5.709, 2.205], [1.528, 7.942, 8.019]]}}, "run_times": ["melt and quench on the learned potential PET-MAD-S 1.6, 3 runs (101 to 104 atoms): 3,300 to 8,078 s each on 16 vCPUs (AMD EPYC).", "melt and quench on the learned potential PET-MAD-S 1.6, 3 runs (101 to 104 atoms): 8,531 to 8,857 s each on 4 vCPUs (AMD EPYC).", "r²SCAN response to a field in our DFT code, 4 runs (101 to 104 atoms): 28 to 32 s each on one H100."]}